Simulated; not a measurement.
{"formula": "Tl3Sc2VS6", "space_group": "C2/m", "property": "effective masses", "method": {"name": "r²SCAN without spin–orbit coupling or phonons, as the bare bands' conductivity masses, averaged over each edge's carriers at 300 K", "program": "The DFT code and BoltzTraP2 26.3.1", "known_error": "We have no test on magnets, whose masses depend strongly on the functional."}, "notes": ["A carrier's mass is the harmonic mean over directions.", "The distance to the next band is the least at one k-point, among the states within 0.1 eV of the edge.", "A density-of-states mass is that of one band with both spins which would hold as many carriers.", "Spin–orbit coupling on its heavy atoms can change the masses markedly.", "The moments are held in their order, which a real crystal may have lost at 300 K. Another order, even of nearly the same energy, can halve or double a heavy mass.", "Coordinates of k are in the reciprocal axes of the conventional cell.", "The remaining notes are on the crystal's structure and ground state.", "r²SCAN can choose the wrong magnetic order, or give one to a crystal that really has none."], "caution": "Some of these results are doubtful; see the notes after them.", "values": {"electron_mass_mₑ": 1.5, "electron_masses_by_direction_mₑ": {"at 4° from [101]": 0.73, "along b": 2.2, "at 6° from [10−1]": 6.5}, "electron_density_of_states_mass_mₑ": 1.1, "effective_density_of_conduction_states_at_300_K_per_cm3": 2.8e+19, "conduction_bottom_at": "zone-boundary point k = (0, 1, 0.5)", "distance_to_the_next_conduction_band_of_its_spin_eV": 0.8, "distance_to_the_conduction_bottom_of_the_other_spin_eV": 0.65, "hole_mass_mₑ": 0.42, "hole_masses_by_direction_mₑ": {"at 4° from the normal to the ab plane": 0.2, "at 4° from a": 0.8, "along b": 1.2}, "hole_density_of_states_mass_mₑ": 0.46, "effective_density_of_valence_states_at_300_K_per_cm3": 7.9e+18, "valence_top_at": "zone-boundary point k = (0, 0, 0.5)", "distance_to_the_next_valence_band_of_its_spin_eV": 0.3, "distance_to_the_valence_top_of_the_other_spin_eV": 0.02}, "structure": {"cell": {"a": 6.509, "b": 11.149, "c": 7.764, "beta": 106.48}, "sites": [["Tl", "2a", 0, 0, 0], ["Tl", "4g", 0, 0.3296, 0], ["Sc", "4h", 0, 0.1654, 0.5], ["V", "2d", 0, 0.5, 0.5], ["S", "4i", 0.2385, 0, 0.6911], ["S", "8j", 0.2219, 0.3403, 0.6833]], "relaxed_in": "r²SCAN", "starting_structure": "a calculated one from the Alexandria database"}, "ground_state": {"method": "r²SCAN", "program": "dft", "energy_above_hull_meV_per_atom": 33, "magnetic_order": "ferromagnetic"}, "notes_on_the_results": {"notes": ["The gap of these bands, 0.22 eV, is well under HSE06's, 1.03, but HSE06 can overstate the gaps of such compounds, so either may be the nearer.", "The real crystal may be a metal, without these band edges.", "The remaining notes are on the crystal's structure and ground state.", "Calculated moments can open a gap as narrow as this crystal's in one that is really a metal, as r²SCAN's do in TaSe₂, though a real gap may also be wider."]}, "run_times": {"this_property": ["r²SCAN single point with band energies, 6 runs (12 atoms, 192 k-points, spin-polarised): from 36 s (bands at 212 k-points) to 64 s (bands at 320 k-points) on 16 vCPUs (Intel Xeon), summing to 5.0 min.", "BoltzTraP2, band interpolation and Boltzmann transport (12 atoms, 4 bands, 776 irreducible k-points): 25 s on 4 vCPUs (AMD EPYC).", "Together these used 82 vCPU-minutes."]}}